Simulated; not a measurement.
{"molecule": "PtF3", "what": "How platinum trifluoride ionises, takes up an electron and breaks into ions, in the gas", "formula": "F3Pt", "about": "Each species is calculated as one molecule in vacuum, in its lowest form found. Molecules are chosen to fill series, and some have never been made.", "series": ["The ions of MF3, in the gas", "The ions of PtX3, in the gas", "The ions of PtFₙ, in the gas", "Ions by the loss of F from MF3, in the gas", "Ions by the loss of X from PtX3, in the gas", "Ions by the loss of F from PtFₙ, in the gas"], "method": {"program": "PySCF 2.15.1, with density fitting. Our own code converges most of its orbitals, by direct minimisation, moves the atoms, and does some of its sums in a faster order.", "structures": "Relaxed in ωB97X-D3(BJ) and def2-TZVP (def2-SVP on C and H past 12 atoms), with core potentials beyond Kr, and with diffuse s and p functions for an anion. Differences of its forces gave the harmonic vibrations. Hirshfeld's charges and spins rest on spherical, spin-restricted Hartree–Fock atoms in their ground configurations, with fractional fillings.", "search": "A neutral's shapes, conformers and spins were searched with the learned potential OrbMol-v2, and then with DFT. Each ion was relaxed in its likely spins, first in def2-SVP, from the neutral's structure, from forms that the potential proposed and, with up to 8 atoms, from stretched and bent ones. It's the lowest form that any start reached, even if its bonds changed. Other isomers weren't searched for, and may lie lower.", "energies": "Differences of single points on those structures, with all electrons and scalar relativity (X2C), in x2c-TZVPPall with diffuse s, p and d functions (on H, x2c-TZVPall with a diffuse s). Each electronic state is the lowest found in ωB97X-D3(BJ), and the other methods start from it. Open shells are unrestricted, and so is a singlet where that was found to lower it. The main method is ωB97M-V, whose VV10 term is added after convergence, and B2GP-PLYP is a double hybrid. Each species has the spin that is lowest in ωB97M-V, unless all three other functionals put another lower. PBE0, and r²SCAN more so, tend to spread a hole or an extra electron too widely, which makes such ions too stable. An anion counts only if it holds its electron, in ωB97M-V and at its own structure, since the energy of one that doesn't depends on the basis.", "CCSD(T)": "On BHandHLYP's determinant of the same state, in x2c-QZVPPall with diffuse s to f functions (on H, x2c-TZVPPall with diffuse s and p). The empty orbitals are cut to the natural ones with fillings over about 10⁻⁴, and MP2 adds the rest. The valence is correlated, with the outer core of groups 1 to 12 and the filled d shell of groups 13 and 14. It isn't extrapolated to a complete basis.", "shared_terms": "Every method's value includes the same spin–orbit shift, from two-component X2C with Boettger's screening, in a split-valence basis, with 30% exact and 70% non-collinear Slater exchange, whose spin part is scaled where a transition metal's spin would otherwise change. In tests that scaling itself lowered a state by up to 0.14 eV (2% of an ionisation energy), and which states had it isn't recorded. The shift can also miss much of a degenerate level's lowering, which matters most in small radicals of heavy metals. Adiabatic values and thresholds are for 0 K, with the same unscaled zero-point energies. Vertical ones have none. An affinity is positive where the anion lies below the neutral.", "neutrals_whose_search_was_refined_in_PBE0-D3(BJ)_in_dft": ["PtF3", "PtF2"]}, "checks_against_measurements": ["On 24 measured vertical ionisation energies of transition metals' compounds (d⁰ and d¹⁰ halides and oxides, metallocenes and two carbonyls), ωB97M-V is off by a mean of 0.22 eV (2.3%), which passes the limit of 5% that was set beforehand, as do its trends. It had no case like this one, so this counts as unchecked.", "On 23 measured adiabatic ionisation energies of transition metals' compounds (small oxides, carbonyls, Cp compounds and three monofluorides), ωB97M-V is off by a mean of 0.22 eV (2.9%), which passes the limit of 5% that was set beforehand, as do its trends. It had no case like this one, so this counts as unchecked.", "On 36 measured adiabatic electron affinities of transition metals' compounds (mostly oxides and carbonyls, with only two halides), ωB97M-V is off by a mean of 0.20 eV (9.8%), which passes the limit of 12% that was set beforehand, as do its trends. It had no case like this one, so this counts as unchecked.", "On 14 measured vertical detachment energies (two thirds of them of metal halides' closed-shell anions), ωB97M-V is off by a mean of 0.13 eV (2.7%), but that is too few to judge. It gave no value for 1 more. Its mean signed error is -2.0%, and its largest is 0.22 eV. Its differences between related molecules are 17% off, and 5 of the 5 that are clearly not zero have the right sign. The other methods' mean errors are PBE0-D3(BJ) 11.1% on 14, r²SCAN-D4 15.0% on 14, B2GP-PLYP-D3(BJ) 5.4% on 14, CCSD(T) 1.2% on 14.", "On 16 measured thresholds of dissociative ionisation (of halomethanes, three hydrides and three carbonyls), ωB97M-V is off by a mean of 0.25 eV (2.1%), which passes the limit of 3% that was set beforehand, as do its trends. It had no case like this one, so this counts as unchecked.", "Vertical affinities and the other thresholds have no check of their own."], "check_of_the_search": "120 of these molecules, of up to 25 atoms, were drawn at random and calculated again from other starts, with twice the search. Of 63 main-group ones, 59 kept their ionisation energies and adiabatic affinity within 0.05 eV (about 0.5% of an ionisation energy), and in 1 a value changed by over 0.2 eV or only one search found the ion. Of 57 with a transition metal, 54 kept their ionisation energies and adiabatic affinity within 0.05 eV (about 0.5% of an ionisation energy), and in none a value changed by over 0.2 eV or only one search found the ion.", "check_in_a_second_code": "Psi4 1.11 repeated ωB97M-V's single points for 56 small molecules drawn at random, from its own first guess and with no search for the electronic state. Of 99 adiabatic ionisation energies and affinities, 88 agree within 0.02 eV (about 0.2% of an ionisation energy, or 1% of an affinity), and 9 differ by over 0.1 eV. In 8 of those Psi4's total energies are the higher, as they would be if it stopped in a higher state. The median difference is 0.3 meV. ", "doubts": ["Some of these results are doubtful; see the notes after them."], "ionisation": {"vertical_ionisation_energy": {"eV": {"ωB97M-V": 12.05, "PBE0-D3(BJ)": 11.79, "r²SCAN-D4": 11.36, "B2GP-PLYP-D3(BJ)": 11.82, "CCSD(T)": 11.88}, "agreement": "They agree on its sign, and span 0.69 eV (6% of ωB97M-V's).", "of_which_eV": {"spin–orbit": 0.06}}, "adiabatic_ionisation_energy": {"eV": {"ωB97M-V": 11.76, "PBE0-D3(BJ)": 11.51, "r²SCAN-D4": 11.19, "B2GP-PLYP-D3(BJ)": 11.55, "CCSD(T)": 11.69}, "agreement": "They agree on its sign, and span 0.57 eV (5% of ωB97M-V's).", "of_which_eV": {"zero-point": 0.02, "spin–orbit": 0.09}}, "the_ion's_relaxation_from_the_neutral's_structure_in_ωB97M-V_eV": -0.34, "the_orbital_that_is_emptied_in_ωB97M-V": {"percent_on": {"Pt 5d": 56, "F 2p": 43}, "rms_radius_Å": 1.4, "without_that_electron_it_is_a": "triplet"}}, "attachment": {"vertical_electron_affinity": {"eV": {"ωB97M-V": 3.53, "PBE0-D3(BJ)": 3.39, "r²SCAN-D4": 3.14, "B2GP-PLYP-D3(BJ)": 3.58, "CCSD(T)": 3.62}, "agreement": "They agree on its sign, and span 0.48 eV (14% of ωB97M-V's).", "of_which_eV": {"spin–orbit": -0.17}}, "adiabatic_electron_affinity": {"eV": {"ωB97M-V": 3.87, "PBE0-D3(BJ)": 3.67, "r²SCAN-D4": 3.45, "B2GP-PLYP-D3(BJ)": 3.87, "CCSD(T)": 3.93}, "agreement": "They agree on its sign, and span 0.48 eV (12% of ωB97M-V's).", "of_which_eV": {"zero-point": 0.03, "spin–orbit": -0.18}}, "anion's_vertical_detachment_energy": {"eV": {"ωB97M-V": 4.21, "PBE0-D3(BJ)": 4.03, "r²SCAN-D4": 3.73, "B2GP-PLYP-D3(BJ)": 4.22, "CCSD(T)": 4.25}, "agreement": "They agree on its sign, and span 0.52 eV (12% of ωB97M-V's).", "of_which_eV": {"spin–orbit": -0.22}}, "the_ion's_relaxation_from_the_neutral's_structure_in_ωB97M-V_eV": -0.31, "the_extra_electron's_orbital_in_the_relaxed_anion_in_ωB97M-V": {"percent_on": {"Pt 5d": 74, "F 2p": 26}, "rms_radius_Å": 1.3, "without_that_electron_it_is_a": "doublet"}}, "breaking": {"a_threshold_is": "The least energy that an electron has to bring, for two parts at rest in their lowest forms. An ion can appear later than that, since no barrier or rate of breaking is calculated, and attachment happens only at the molecule's resonances, which aren't calculated either. A negative threshold means that the step gives out energy. To break a bond into neutrals or an ion pair, an electron usually has to excite the molecule first, which can take several eV more than the energy given. Only the breaks that are listed were calculated, and another, such as one within a ligand or the loss of H2 or HX, may need less.", "breaks": [{"parts": [{"species": "PtF2", "name": "platinum difluoride", "spins": {"PtF2": "triplet", "PtF2⁺": "quartet", "PtF2⁻": "doublet"}, "in_ωB97M-V_eV": {"adiabatic ionisation energy": 11.37, "adiabatic electron affinity": 3.16}}, {"species": "F", "name": "fluorine atom", "spins": {"F": "doublet", "F⁺": "triplet", "F⁻": "singlet"}, "in_ωB97M-V_eV": {"adiabatic ionisation energy": 17.43, "adiabatic electron affinity": 3.34}}], "thresholds": [{"bond dissociation energy at 0 K": "PtF3 → PtF2 + F", "eV": {"ωB97M-V": 2.28, "PBE0-D3(BJ)": 2.26, "r²SCAN-D4": 2.43, "B2GP-PLYP-D3(BJ)": 2.19, "CCSD(T)": 2.17}, "agreement": "They agree on its sign, and span 0.26 eV (11% of ωB97M-V's).", "of_which_eV": {"zero-point": -0.05, "spin–orbit": 0.07}}, {"dissociative ionisation": "e⁻ + PtF3 → PtF2⁺ + F + 2 e⁻", "eV": {"ωB97M-V": 13.66, "PBE0-D3(BJ)": 13.56, "r²SCAN-D4": 13.82, "B2GP-PLYP-D3(BJ)": 13.62, "CCSD(T)": 13.72}, "agreement": "They agree on its sign, and span 0.26 eV (2% of ωB97M-V's).", "of_which_eV": {"zero-point": -0.04, "spin–orbit": 0.22}, "dissociation_energy_of_PtF3⁺_into_these_in_ωB97M-V_eV": 1.9}, {"dissociative ionisation": "e⁻ + PtF3 → PtF2 + F⁺ + 2 e⁻", "eV": {"ωB97M-V": 19.71, "PBE0-D3(BJ)": 19.69, "r²SCAN-D4": 19.96, "B2GP-PLYP-D3(BJ)": 19.56, "CCSD(T)": 19.5}, "agreement": "They agree on its sign, and span 0.46 eV (2% of ωB97M-V's).", "of_which_eV": {"zero-point": -0.05, "spin–orbit": 0.07}, "dissociation_energy_of_PtF3⁺_into_these_in_ωB97M-V_eV": 7.95}, {"dissociative attachment": "e⁻ + PtF3 → PtF2⁻ + F", "eV": {"ωB97M-V": -0.88, "PBE0-D3(BJ)": -0.81, "r²SCAN-D4": -0.48, "B2GP-PLYP-D3(BJ)": -1.05, "CCSD(T)": -1.04}, "agreement": "They agree on its sign, and span 0.57 eV (65% of ωB97M-V's).", "of_which_eV": {"zero-point": -0.07, "spin–orbit": 0.08}, "dissociation_energy_of_PtF3⁻_into_these_in_ωB97M-V_eV": 2.98}, {"dissociative attachment": "e⁻ + PtF3 → PtF2 + F⁻", "eV": {"ωB97M-V": -1.05, "PBE0-D3(BJ)": -0.96, "r²SCAN-D4": -0.85, "B2GP-PLYP-D3(BJ)": -1.16, "CCSD(T)": -1.17}, "agreement": "They agree on its sign, and span 0.32 eV (30% of ωB97M-V's).", "of_which_eV": {"zero-point": -0.05, "spin–orbit": 0.07}, "dissociation_energy_of_PtF3⁻_into_these_in_ωB97M-V_eV": 2.81}, {"ion pair": "e⁻ + PtF3 → PtF2⁺ + F⁻ + e⁻", "eV": {"ωB97M-V": 10.32, "PBE0-D3(BJ)": 10.34, "r²SCAN-D4": 10.53, "B2GP-PLYP-D3(BJ)": 10.26, "CCSD(T)": 10.38}, "agreement": "They agree on its sign, and span 0.27 eV (3% of ωB97M-V's).", "of_which_eV": {"zero-point": -0.04, "spin–orbit": 0.22}}]}], "notes": ["In ωB97M-V the lowest dissociative ionisation here is e⁻ + PtF3 → PtF2⁺ + F + 2 e⁻, at 13.66 eV. It's the lowest in the other methods too.", "In ωB97M-V the lowest dissociative attachment here is e⁻ + PtF3 → PtF2 + F⁻, at -1.05 eV. It's the lowest in the other methods too."]}, "structures": [{"species": "PtF3", "spin": "doublet", "⟨S²⟩_in_ωB97M-V": 0.75, "in_ωB97X-D3(BJ)": {"parts": [{"part": "Pt", "count": 1, "Hirshfeld_charge_e": 0.73, "Hirshfeld_spin": 0.71}, {"part": "F", "count": 1, "distances_Å": {"Pt–F": 1.875}, "Hirshfeld_charge_e": -0.23, "Hirshfeld_spin": -0.01}, {"part": "F", "count": 2, "distances_Å": {"Pt–F": 1.858}, "Hirshfeld_charge_e": -0.25, "Hirshfeld_spin": 0.15}], "angles_degrees": {"F–Pt–F": [92, 175]}, "zero_point_energy_eV": 0.159, "harmonic_wavenumbers_cm⁻¹": "119 150 251 655 691 699", "atoms_Å": "Pt 0.000 0.000 0.000; F -1.301 -0.712 -1.146; F -1.179 0.059 1.434; F 1.285 -0.001 -1.341"}}, {"species": "PtF3⁺", "spin": "triplet", "⟨S²⟩_in_ωB97M-V": 2.01, "spins_relaxed": ["singlet", "triplet", "quintet"], "electronic_energies_of_other_low_spins_over_this_one_eV": {"singlet": {"ωB97M-V": 0.03, "PBE0-D3(BJ)": 0.09, "r²SCAN-D4": 0.16, "B2GP-PLYP-D3(BJ)": -0.05}}, "starts_relaxed": {"by the learned potential": 36, "by DFT": 14}, "in_ωB97X-D3(BJ)": {"parts": [{"part": "Pt", "count": 1, "Hirshfeld_charge_e": 1.14, "Hirshfeld_spin": 1.19}, {"part": "F", "count": 1, "distances_Å": {"Pt–F": 1.82}, "Hirshfeld_charge_e": -0.05, "Hirshfeld_spin": 0.13}, {"part": "F", "count": 2, "distances_Å": {"Pt–F": 1.784}, "Hirshfeld_charge_e": -0.04, "Hirshfeld_spin": 0.34}], "angles_degrees": {"F–Pt–F": [97, 166]}, "zero_point_energy_eV": 0.178, "harmonic_wavenumbers_cm⁻¹": "177 190 215 704 781 811", "atoms_Å": "Pt 0.000 0.000 0.000; F -1.281 -0.675 -1.102; F -1.006 0.120 1.469; F 1.320 0.050 -1.199"}}, {"species": "PtF3⁻", "spin": "singlet", "spins_relaxed": ["singlet", "triplet"], "electronic_energies_of_other_low_spins_over_this_one_eV": {"triplet": {"ωB97M-V": 0.39, "PBE0-D3(BJ)": 0.33, "r²SCAN-D4": 0.27, "B2GP-PLYP-D3(BJ)": 0.41}}, "starts_relaxed": {"by the learned potential": 36, "by DFT": 13}, "in_ωB97X-D3(BJ)": {"parts": [{"part": "Pt", "count": 1, "Hirshfeld_charge_e": 0.24}, {"part": "F", "count": 1, "distances_Å": {"Pt–F": 1.913}, "Hirshfeld_charge_e": -0.35}, {"part": "F", "count": 2, "distances_Å": {"Pt–F": 1.971}, "Hirshfeld_charge_e": -0.45}], "angles_degrees": {"F–Pt–F": [94, 95, 171]}, "zero_point_energy_eV": 0.133, "harmonic_wavenumbers_cm⁻¹": "97 194 202 527 541 579", "atoms_Å": "Pt 0.000 0.000 0.000; F -0.909 -1.484 -0.796; F -1.241 0.151 1.524; F 1.385 0.083 -1.399"}}], "notes_on_the_results": {"doubts": ["The methods disagree on the spin of PtF3⁺: the singlet is lower in B2GP-PLYP-D3(BJ), by up to 0.05 eV. The relaxed PtF3⁺ is taken as the triplet in every method."]}, "run_times": ["ωB97X-D3(BJ) relaxations of a neutral species, with its vibrations, and its single points in four functionals and with spin–orbit coupling, and its ions at that structure, its Hartree–Fock orbitals and its dipole in small fields, in PySCF, 3 runs (1 to 4 atoms): 14 to 655 s each on 4 vCPUs (AMD EPYC).", "CCSD(T) in a quadruple-zeta basis, in PySCF, 6 runs (4 atoms): 135 to 716 s each on 16 vCPUs (AMD EPYC).", "search over the ions' shapes, conformers and spins, with the learned potential OrbMol-v2, 2 runs (3 to 4 atoms): 20 to 26 s each on 4 vCPUs (AMD EPYC).", "ωB97X-D3(BJ) relaxations of a cation, with its vibrations, and its single points in four functionals and with spin–orbit coupling, in PySCF, 3 runs (1 to 4 atoms): 10 to 445 s each on 4 vCPUs (AMD EPYC).", "ωB97X-D3(BJ) relaxations of an anion, with its vibrations, and its single points in four functionals and with spin–orbit coupling, in PySCF, 3 runs (1 to 4 atoms): 13 to 817 s each on 4 vCPUs (AMD EPYC).", "CCSD(T) in a quadruple-zeta basis, in PySCF, 6 runs (3 atoms): 187 to 303 s each on 8 vCPUs (AMD EPYC, Intel Xeon).", "CCSD(T) in a quadruple-zeta basis, in PySCF, 3 runs (1 atoms): 7 to 8 s each on 4 vCPUs (AMD EPYC)."]}